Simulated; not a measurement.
{"formula": "FeBO3", "space_group": "R-3c", "property": "relaxed structure and ground state", "method": {"name": "HSEsol", "program": "dft", "in_general": "The crystal is relaxed with density functional theory in a plane-wave PAW code, using HSEsol, a hybrid of PBEsol with a quarter of exact exchange at short range, with spin. DFT starts from a learned potential's guess (PET-MAD or PET-OMat) where that lies near the starting structure, and from the starting structure too where the guess goes far. A few collinear magnetic orders are tried wherever a moment survives, and the relaxation keeps the starting symmetry unless such an order lowers it. All this is at 0 K, for perfectly ordered crystals, without zero-point energy, spin–orbit coupling, a Hubbard U or long-range dispersion forces. Here r²SCAN relaxes each crystal first and searches its magnetic orders. HSEsol then relaxes it again on a coarser k-mesh, and its energy is corrected to the usual mesh by the change that r²SCAN shows between the two. In HSE06, where we tested it, that leaves an error of about 2 meV per atom in an insulator, and up to 20 in a metal. Where both functionals give a crystal no moments and a gap of over 0.15 eV, and r²SCAN shows that the coarser mesh displaces its structure, that is corrected in the same way.", "caveats": ["HSEsol keeps HSE06's screening length, which HSE06's authors chose partly by its agreement with 13 solids' measured band gaps, and this crystal may have been among them."]}, "values": {"volume_Å3_per_atom": 8.73, "density_g_per_cm3": 4.36, "formation_energy_eV_per_atom": -2.181, "band_gap_eV": 3.65, "least_direct_gap_eV": 3.65, "magnetic_order": "antiferromagnetic", "net_spin_moment_μB_per_formula_unit": 0.0, "largest_atomic_spin_moment_μB": 4.06}, "structure": {"cell": {"a": 4.591, "c": 14.35}, "sites": [["Fe", "6b", 0, 0, 0], ["B", "6a", 0, 0, 0.25], ["O", "18e", 0.2986, 0, 0.25]], "relaxed_in": "HSEsol", "starting_structure": "a measured one from the Crystallography Open Database", "before_relaxation": {"space_group": "R-3c", "cell": {"a": 4.626, "c": 14.493}, "sites": [["Fe", "6b", 0, 0, 0], ["B", "6a", 0, 0, 0.25], ["O", "18e", 0.2981, 0, 0.25]]}}, "measured": ["Measured at an unlisted temperature: a = 4.626 Å and c = 14.493 Å (Diehl, Solid State Communications, 1975; COD 1511131). The relaxed volume is 2.5% smaller. In the measured cell, the relaxed fractional coordinates put every atom within 0.01 Å of its measured place."], "notes_on_the_results": {"notes": ["Relaxed FeBO₃: space group R-3c, 10 atoms in the primitive cell, 8.73 Å³ per atom, 4.36 g/cm³", "Neighbours: Fe has 6 O at 2.01 Å [FeO₆ octahedron]. B has 3 O at 1.37 Å. O has 1 B at 1.37 Å and 2 Fe at 2.01 Å. The shortest Fe–Fe distance is 3.57 Å.", "Formation energy: −2.181 eV per atom, from ferromagnetic bcc Fe (space group Im-3m), α-rhombohedral B (space group R-3m) and O₂ molecules.", "Magnetism: antiferromagnetic, with no net moment. Spins are opposed in all of the Fe–Fe pairs at 3.57 Å and in none at 4.59 Å. The spins form alternating (001) layers, 2.4 Å apart. The moments within atomic spheres, whose radii are about 0.4 of each atom's shortest bond and so grow with it, are Fe ±4.06 μB. r²SCAN searched the magnetic orders from seven collinear starts, and its best with opposed spins was then relaxed in HSEsol, as were parallel spins. In HSEsol it lies 112 meV per Fe below them. In r²SCAN itself, the best order with opposed spins lies 165 meV per Fe below parallel spins.", "r²SCAN had relaxed the crystal to 8.94 Å³ per atom.", "Band gap (HSEsol): 3.65 eV, direct, at the zone-boundary point k = (0.5, 0, 0.5). On this structure r²SCAN's gap is 1.77 eV, and direct. Here k is in the reciprocal axes of the conventional cell."]}, "run_times": {"this_calculation": ["r²SCAN single point, 13 runs: from 3 s (10 atoms, 162 k-points, light settings) to 36 s (10 atoms, 448 k-points, spin-polarised) on 4 vCPUs, summing to 2.0 min.", "r²SCAN single point, 3 runs (20 atoms, 100 k-points, spin-polarised, light settings): 4 to 5 s each on 16 vCPUs (AMD EPYC), summing to 13 s.", "r²SCAN relaxation (10 atoms, 200 k-points, spin-polarised, 7 steps): 9 s on 16 vCPUs (AMD EPYC).", "r²SCAN relaxation (10 atoms, 100 k-points, spin-polarised, 6 steps): 9 s on 4 vCPUs (Intel Xeon).", "HSEsol single point, 4 runs (10 atoms, 4×4×4 k-mesh, spin-polarised): 17 to 32 s each on 16 vCPUs (AMD EPYC), summing to 1.8 min.", "PBEsol+U single point, 2 runs (10 atoms, 25 k-points, spin-polarised): 3 to 4 s each on 4 vCPUs (Intel Xeon).", "HSEsol relaxation, 2 runs (10 atoms, 4×4×4 k-mesh, spin-polarised, 5 steps): 53 to 79 s each on 16 vCPUs (AMD EPYC).", "r²SCAN single point with band energies, 3 runs (10 atoms, 448 k-points, spin-polarised): from 4 s (bands at 19 k-points) to 9 s (bands at 48 k-points) on 16 vCPUs, summing to 20 s.", "HSEsol single point with band energies (10 atoms, 108 k-points, bands at 3 k-points, spin-polarised): 49 s on 16 vCPUs (AMD EPYC).", "Together these used 97 vCPU-minutes."]}}